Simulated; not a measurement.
{"formula": "Ti3C2N", "space_group": "Immm", "property": "plasma frequency and Fermi velocity", "method": {"name": "r²SCAN", "program": "The DFT code and BoltzTraP2 26.3.1", "known_error": "In our tests on 28 metals, its plasma frequencies missed the measured ones by 13% in the median and were mostly too high, most of all in the magnets Fe and FeSn, at 1.7 and 2.6 times the measured."}, "notes": ["BoltzTraP2 interpolated the bands from 4232 irreducible k-points. The sums over the Fermi surface are at 300 K, without spin–orbit coupling. The plasma frequency is Drude's, unscreened. All electrons are taken to have one mean free path λ, which isn't calculated. Correlations that make electrons heavier are left out."], "structure": {"cell": {"a": 3.035, "b": 4.291, "c": 9.117}, "sites": [["Ti", "2a", 0, 0, 0], ["Ti", "4i", 0, 0, 0.3326], ["C", "4j", 0.5, 0, 0.1672], ["N", "2d", 0.5, 0, 0.5]], "relaxed_in": "r²SCAN", "starting_structure": "a calculated one from the Alexandria database"}, "values": {"plasma_frequency_eV": 5.35, "rms_fermi_velocity_1e5_m_per_s": 6.59, "resistivity_times_mean_free_path_1e-16_ohm_m2": 11.6, "lowest_plasma_frequency_eV": 5.09, "highest_plasma_frequency_eV": 5.68, "resistivity_times_mean_free_path_along_best_axis_1e-16_ohm_m2": 10.7, "resistivity_times_mean_free_path_along_worst_axis_1e-16_ohm_m2": 12.3}, "ground_state": {"method": "r²SCAN", "program": "dft", "energy_above_hull_meV_per_atom": 0, "magnetic_order": "none"}, "notes_on_the_results": {"notes": ["The plasma frequency is 5.68 eV along b, 5.26 along a and 5.09 along c, with a root mean square of 5.35.", "The resistivity times λ is 10.7 × 10⁻¹⁶ Ω m² along b, 11.9 along a and 12.3 along c, with a harmonic mean of 11.6."]}, "run_times": {"this_property": ["r²SCAN single point with band energies, 4 runs (6 atoms, 960 k-points): from 10 s (bands at 192 k-points) to 17 s (bands at 320 k-points) on 4 vCPUs (AMD EPYC), summing to 52 s.", "r²SCAN single point with band energies, 4 runs (6 atoms, 960 k-points): from 6 s (bands at 560 k-points) to 10 s (bands at 2,116 k-points) on 16 vCPUs (AMD EPYC), summing to 32 s.", "BoltzTraP2, band interpolation and Boltzmann transport, 3 runs (6 atoms, 6 bands): from 12 s (192 irreducible k-points) to 18 s (1,331 irreducible k-points) on 4 vCPUs (AMD EPYC), summing to 42 s.", "BoltzTraP2, band interpolation and Boltzmann transport (6 atoms, 6 bands, 4,232 irreducible k-points): 69 s on 32 vCPUs (AMD EPYC).", "Together these used 52 vCPU-minutes."]}}